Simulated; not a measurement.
{"material": "amorphous As₁₅Se₅₁Te₃₄", "nominal_atomic_percent": {"As": 15.0, "Se": 51.0, "Te": 34.0}, "how_its_cells_were_made": "A learned potential (a NEP) cooled 6 melts of about 100 atoms (starting temperature 1200 K) at 0.7 K/ps, under 0.3 GPa, and another, PET-MAD, annealed them. VASP, in r²SCAN+rVV10 without spin, then relaxed each glass's atoms and volume at 0 K. The melts were cooled under a load, which was chosen to bring six trial glasses near their measured densities. So fast a quench leaves more disorder than a real glass has, and the composition may really crystallise or unmix.", "cell": "Number 1 of 6. One cell's values scatter about the glass's.", "atoms_in_the_cell": {"As": 14, "Se": 49, "Te": 33}, "structure": {"method": "A learned potential's quench, last relaxed in r²SCAN+rVV10 by our DFT code.", "cubic_cell_side_angstrom": 14.596, "positions_angstrom": {"As": [[7.69, 8.12, 7.45], [1.76, 12.02, 5.73], [13.24, 3.08, 11.85], [0.4, 4.95, 14.43], [12.13, 10.39, 4.69], [12.45, 2.29, 6.36], [2.84, 2.3, 6.94], [2.49, 14.05, 9.09], [10.69, 7.23, 5.76], [7.08, 0.37, 2.4], [7.93, 6.28, 10.75], [0.46, 11.65, 0.29], [5.02, 2.35, 14.02], [5.19, 11.96, 10.79]], "Se": [[14.26, 11.52, 12.61], [0.69, 11.39, 3.67], [10.24, 9.61, 5.94], [0.6, 14.14, 5.96], [1.3, 1.61, 8.69], [7.27, 3.66, 2.72], [6.34, 6.79, 8.96], [12.12, 10.77, 8.94], [13.62, 8.86, 5.83], [14.11, 1.97, 3.12], [13.81, 2.77, 14.26], [4.95, 0.66, 1.15], [3.83, 12.0, 1.69], [7.28, 12.04, 9.48], [8.36, 6.63, 5.64], [10.7, 6.37, 8.04], [0.4, 4.61, 11.23], [4.78, 0.09, 8.36], [8.89, 1.06, 0.93], [1.64, 8.94, 9.51], [13.04, 13.23, 6.45], [3.83, 12.99, 4.88], [7.91, 9.38, 1.91], [13.69, 4.07, 7.54], [11.04, 2.14, 8.34], [10.87, 3.44, 4.84], [5.26, 9.68, 11.43], [9.41, 12.71, 3.11], [7.28, 12.57, 2.03], [13.49, 14.11, 9.8], [8.78, 8.69, 14.47], [6.48, 5.96, 12.59], [0.3, 14.02, 0.52], [3.94, 3.94, 4.53], [10.02, 5.95, 2.3], [5.99, 9.13, 6.04], [14.57, 8.67, 12.96], [7.83, 3.13, 0.47], [2.82, 11.74, 14.2], [11.79, 14.57, 13.34], [11.42, 4.63, 11.87], [1.3, 7.91, 0.16], [2.56, 2.11, 13.97], [2.67, 14.14, 11.43], [8.2, 3.99, 9.93], [2.97, 5.59, 9.0], [13.02, 6.18, 0.4], [1.06, 4.92, 2.21], [11.53, 14.29, 4.93]], "Te": [[2.58, 9.52, 11.74], [11.68, 9.32, 2.28], [11.17, 11.87, 1.41], [9.83, 14.55, 8.14], [8.63, 3.32, 6.06], [1.87, 1.11, 3.44], [9.45, 2.96, 11.87], [0.85, 8.87, 4.02], [4.56, 3.79, 8.25], [8.83, 10.15, 10.18], [12.15, 8.94, 10.7], [2.61, 6.95, 6.82], [14.3, 14.22, 12.32], [8.73, 6.08, 0.0], [6.17, 13.01, 13.0], [11.62, 4.21, 1.3], [14.41, 11.87, 9.08], [10.11, 13.81, 11.65], [12.97, 6.88, 9.04], [4.8, 6.4, 4.56], [3.94, 9.61, 2.71], [5.27, 12.61, 6.95], [3.42, 7.19, 13.46], [1.13, 4.08, 5.96], [6.22, 0.97, 12.07], [3.9, 9.3, 7.67], [6.07, 5.86, 1.89], [8.01, 0.68, 6.05], [3.08, 3.39, 2.08], [9.84, 11.18, 12.55], [12.94, 14.28, 2.65], [1.99, 2.47, 11.34], [5.59, 8.73, 0.72]]}}, "density": {"method": "The volume that VASP's r²SCAN+rVV10 gave after the learned potential's quench.", "known_error": "It was about 4% under the measured density in 32 chalcogenide glasses and films.", "g_per_cm3": 4.88}, "thermal_conductivity": {"method": "Calculated by the harmonic theory of Allen and Feldman, in r²SCAN+rVV10 without spin, by our plane-wave PAW DFT code. That relaxed the cell's atoms again at its volume, to 0.003 eV/Å, and found its force constants by perturbation theory, at 300 eV and Γ. They were interpolated to 4×4×4 wavevectors. The long-ranged forces of the Born charges are left out in this cell, where the filled and empty levels at that k-point, which may be a defect's, lie within 0.5 eV, and the levels there are smeared by 0.05 eV. A mode's diffusivity sums its couplings to the others by the heat flux, and we gave that sum's delta function a Gaussian's standard deviation of 0.32 meV, which is four spacings of the lower half of the modes. The modes have Bose–Einstein statistics, and the structure is frozen at every temperature. Anharmonicity, the long free paths of sound waves, any electrons' heat and a film's interfaces are left out.", "known_error": "It usually reads low, and it failed its check on changes. For about 35 chalcogenide glasses and films at room temperature, it gave a median of about 0.75 of the measured value, and 0.6 to 1.15 for eight in ten. Most bulk selenides read about 0.7, as did Ge₂Sb₂Te₅, the best-measured film, while one laboratory's films and two Te-rich glasses mostly read high. It followed the changes among bulk Ge–Ga–Se glasses, but among like tellurides it did worse than assuming none. Other temperatures are unchecked, and many such glasses soften or crystallise below 600 K.", "cautions": ["Some of these results are doubtful; see the notes after them."], "at_300_k_w_per_m_k": 0.142, "along_x_y_and_z_at_300_k_w_per_m_k": [0.148, 0.132, 0.146], "by_temperature_w_per_m_k": {"100 K": 0.133, "150 K": 0.138, "200 K": 0.14, "250 K": 0.141, "300 K": 0.142, "400 K": 0.143, "500 K": 0.143, "600 K": 0.143}, "notes_on_the_results": {"cautions": ["In this cell, some interpolated modes away from Γ are imaginary, and are left out."]}}, "run_times": ["r²SCAN+rVV10 relaxation, perturbation theory and Allen–Feldman sums in our DFT code (96 atoms): 924 s on 16 vCPUs (AMD EPYC)."]}